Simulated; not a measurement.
{"formula": "Cs2AgInBr6", "space_group": "Fm-3m", "property": "band gap", "method": {"name": "HSE06, without phonons or spin–orbit coupling, but for the values that name the coupling", "program": "dft", "known_error": "In our tests on 80 compounds of Cu or Ag, HSE06 missed the measured gap by 0.35 eV on average, and was usually too narrow."}, "values": {"band_gap_eV": 1.28, "gap_type": "direct", "valence_top_at": "Γ", "conduction_bottom_at": "Γ", "least_direct_gap_eV": 1.28, "band_gap_with_spin_orbit_eV": 1.26}, "measured": ["Measured: optical gap 2.36 eV (powder, diffuse reflectance)."], "structure": {"cell": {"a": 10.959}, "sites": [["Cs", "8c", 0.25, 0.25, 0.25], ["Ag", "4a", 0, 0, 0], ["In", "4b", 0.5, 0.5, 0.5], ["Br", "24e", 0.255, 0, 0]], "relaxed_in": "r²SCAN+rVV10", "starting_structure": "a calculated one from the Materials Project"}, "ground_state": {"method": "r²SCAN+rVV10", "program": "dft", "energy_above_hull_meV_per_atom": 0, "band_gap_eV": 0.69, "magnetic_order": "none"}, "notes_on_the_results": {"notes": ["The gap with spin–orbit coupling is HSE06's, less the 0.02 eV that the coupling takes from the gap in r²SCAN on this structure."]}, "run_times": {"this_property": ["HSE06 single point (10 atoms, 4×4×4 k-mesh): 24 s on 16 vCPUs (Intel Xeon).", "r²SCAN single point, 2 runs (10 atoms): 6 s (3×3×3 k-mesh) and 9 s (5×5×5 k-mesh) on 4 vCPUs (Intel Xeon).", "r²SCAN single point with band energies, 2 runs (10 atoms, 4×4×4 k-mesh): 8 s (bands at 2 k-points) and 14 s (bands at 32 k-points) on 4 vCPUs (Intel Xeon).", "r²SCAN+SOC single point with band energies (10 atoms, 4×4×4 k-mesh, with a search for the band edges over many further k-points): 17 s on 16 vCPUs (Intel Xeon).", "Together these used 13 vCPU-minutes.", "Of these, the runs added for a study of the band edges with spin–orbit coupling (methods run: r²SCAN, r²SCAN+SOC) used 7.0 vCPU-minutes.", "A calculation may also rest on runs that weren't added for it."]}}